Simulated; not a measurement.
{"formula": "La5NiIn2", "space_group": "Pbam", "property": "electric field gradients and quadrupole couplings", "method": {"name": "r²SCAN", "program": "our DFT code", "known_error": "In our tests on 74 crystals, 83 quadrupole couplings of various elements lay typically 10% from the measured ones, and within 25% four times in five, though small ones can be far off."}, "notes": ["The gradients are for atoms at rest. Vzz is the tensor's principal value of largest size. A coupling is the size of eQVzz/h, for the isotope's tabulated quadrupole moment Q (Stone, IAEA, INDC(NDS)-0833, 2021). A site's number counts its element's sites in the structure's order.", "Spin–orbit coupling is left out, which can move the gradients at and beside In. In our tests it moved some heavy elements' by next to nothing, and Bi's in Bi₂Se₃ by over half.", "The gradient at Ni is less sure than the known error says. In our repeats of gradients over 0.3 × 10²¹ V/m² that passed our other checks, our DFT code's and VASP's sizes differed by over a quarter at 17 of 48 sites of Ni and 12 of 44 of Ir, against 4% of all others.", "At La1, La2, La3 and Ni, a coarser mesh of k-points may change the gradient by up to a quarter, or by 0.04 × 10²¹ V/m² where it is small."], "values": {"sites": {"La1": {"Vzz_1e21_V_per_m2": 17.1, "asymmetry": 0.14, "isotope": "139La", "quadrupole_coupling_size_MHz": 85.3, "highest_NQR_line_MHz": 18.2}, "La2": {"Vzz_1e21_V_per_m2": 14.5, "asymmetry": 0.2, "isotope": "139La", "quadrupole_coupling_size_MHz": 72.2, "highest_NQR_line_MHz": 15.4}, "La3": {"Vzz_1e21_V_per_m2": 9.88, "asymmetry": 0.55, "isotope": "139La", "quadrupole_coupling_size_MHz": 49.2, "highest_NQR_line_MHz": 10.2}, "Ni": {"Vzz_1e21_V_per_m2": 12.7, "asymmetry": 0.04, "isotope": "61Ni", "quadrupole_coupling_size_MHz": 49.7, "highest_NQR_line_MHz": 24.8}, "In": {"Vzz_1e21_V_per_m2": 6.02, "asymmetry": 0.35, "Vzz_axis": "at 85° to its shortest bond (to La)", "isotope": "115In", "quadrupole_coupling_size_MHz": 112, "highest_NQR_line_MHz": 18.5}}}, "structure": {"cell": {"a": 7.847, "b": 12.774, "c": 5.036}, "sites": [["La", "2a", 0, 0, 0], ["La", "4g", 0.118, 0.3026, 0], ["La", "4h", 0.1814, 0.5757, 0.5], ["Ni", "2c", 0, 0.5, 0], ["In", "4h", 0.0946, 0.8364, 0.5]], "relaxed_in": "r²SCAN", "starting_structure": "a calculated one from the Alexandria database"}, "ground_state": {"method": "r²SCAN", "program": "our DFT code", "energy_above_hull_meV_per_atom": 38, "magnetic_order": "none"}, "notes_on_the_results": {"notes": ["By Löwdin's projections, In's p orbital along the axis of Vzz holds 0.79 electrons, and the two across it 0.83 each on average. These counts move charge from anions to cations, so they compare only between sites with like neighbours, and to about 0.03 electron. In our tests an imbalance of under 0.2 electron followed the gradient poorly."]}, "run_times": {"this_property": ["Our DFT code, r²SCAN single point with electric field gradients, 2 runs (16 atoms): 25 s (180 k-points) and 35 s (392 k-points) on 16 vCPUs (AMD EPYC).", "Our DFT code, r²SCAN single point (16 atoms, 180 k-points): 36 s on 16 vCPUs (AMD EPYC).", "Together these used 26 vCPU-minutes."]}}